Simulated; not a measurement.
{"formula": "Fr2MnBr4", "space_group": "P2_1/m", "property": "magnetic ordering temperature, exchange couplings and magnons", "method": {"name": "r²SCAN+U+rVV10 (U = 1.7 eV on Mn) fit to collinear orders' energies, with a classical Monte Carlo", "program": "The DFT code and UppASD 6.0.2", "known_error": "On oxides and fluorides with a U it was mostly too low, and came within a quarter of the measured ordering temperature for 7 of 9 in our first test but only 1 of 11 in a second, where it gave 0.1 to 2 times the measured one, and it was far too high for a ferromagnetic iodide."}, "notes": ["These values belong to the calculated collinear order, which may well not be the real one, and another order would have others.", "The couplings are from the energies of collinear orders, with the relaxed crystal held. 14 runs were made, in cells of up to 28 atoms. The k-meshes have 12 to 24 points.", "The model leaves out anisotropy, which can hold a collinear order against a small gain.", "The Curie–Weiss temperature is much rougher than an ordering temperature, and can have the wrong sign where couplings compete.", "A coupling's neighbours are the number of such pairs that an atom of its first site has, on average.", "With the same couplings, quantum spins S would have mean-field and Curie–Weiss temperatures (S + 1)/S times as large as these classical ones.", "With a U the couplings and magnons may still be too strong. Classical spins order too low, which can hide that in the temperature.", "The values leave out spin–orbit coupling.", "The remaining notes are on the crystal's structure and ground state.", "Nearly all the compounds of Fr from which the hull is built are copies of like elements' compounds, so a missing competing phase is likelier than usual.", "In our tests on five chlorides and bromides, the gap in r²SCAN with a U was up to 1.5 eV too narrow.", "r²SCAN+U+rVV10 can choose the wrong magnetic order, or give one to a crystal that really has none."], "caution": "Some of these results are doubtful; see the notes after them.", "values": {"neel_temperature_K": null, "mean_field_temperature_K": null, "curie_weiss_temperature_K": -2.3, "model_keeps_the_order": false, "magnon_bandwidth_meV": null, "mean_spins_with_what_they_induce_μB": {"Mn": 5.0}, "chief_couplings": [{"pair": "Mn–Mn", "distance_Å": 7.31, "neighbours": 2, "spins": "half opposed", "J_meV": -0.11}, {"pair": "Mn–Mn", "distance_Å": 7.31, "neighbours": 2, "spins": "opposed", "J_meV": -0.01}, {"pair": "Mn–Mn", "distance_Å": 7.67, "neighbours": 2, "spins": "opposed", "J_meV": -0.17}]}, "structure": {"cell": {"a": 7.316, "b": 7.673, "c": 10.52, "beta": 110.83}, "sites": [["Fr", "2e", 0.1531, 0.25, 0.3955], ["Fr", "2e", 0.3051, 0.25, 0.9725], ["Mn", "2e", 0.6688, 0.25, 0.7669], ["Br", "2e", 0.8368, 0.25, 0.0247], ["Br", "2e", 0.9082, 0.25, 0.648], ["Br", "4f", 0.4492, 0.509, 0.7058]], "relaxed_in": "r²SCAN+U+rVV10 (U = 1.7 eV on Mn)", "starting_structure": "a guess, made by putting other elements into another crystal's structure, with its cell estimated from like compounds, by learned potentials and a fit to DFT's volumes"}, "ground_state": {"method": "r²SCAN+U+rVV10", "program": "dft", "energy_above_hull_meV_per_atom": 29, "magnetic_order": "antiferromagnetic", "kind_of_order_is_decided_in_this_method": false}, "notes_on_the_results": {"notes": ["They are fitted to E = −Σ J e·e over pairs of unit vectors, so a positive J favours parallel spins. There are 5 couplings, out to 7.7 Å, which take in those of longer bonds. Of the couplings, 2 are too small to tell from none, and taken as none. The fit misses the energies by 0.00 meV per spin, where those energies span 0.48 meV per spin.", "All of one atom's couplings add up to: Mn +0.37 meV. In such a sum each counts as positive where it favours this order. In the model, parallel spins lie 0.48 meV per spin above this order, with the structure held.", "Cooled in UppASD, the model ends in a spiral or canted state, 0.01 meV per spin below this order. That gain is 4.9% of the cooled state's energy. In that state the Mn–Mn pairs at 7.31 Å that are parallel in this order have a mean cosine of −0.17, and the Mn–Mn pairs at 7.31 Å that are opposed in this order have a mean cosine of −0.72.", "In a classical Monte Carlo (UppASD) the cooled state orders at 0.33 K, against 1.5 K in mean field. Since that state isn't the collinear order that was calculated, neither of its temperatures is given as a value. In one direction its order has next to no stiffness, since its layers or chains are hardly coupled or since couplings cancel, and a lone layer or chain of such spins never quite orders. So the Monte Carlo's figure is only an estimate: the temperature at which the order spreads across the finite sample that was simulated, or across one of its layers. Whether and where the real crystal orders would depend on its anisotropy and on quantum fluctuations, which are left out.", "The remaining notes are on the crystal's structure and ground state.", "Another structure of this formula, one built by analogy in space group I4/mmm, lies 13 meV per atom below the crystal.", "The magnetic order is undecided, since the lowest states are too close to rank with confidence.", "The gap depends on the order: in r²SCAN+U+rVV10 and on the same k-points, another state, with a net moment of 5.0 μB per formula unit, has a gap that is 0.36 eV narrower."]}, "run_times": {"this_property": ["r²SCAN+U+rVV10 single point, 14 runs (spin-polarised): from 19 s (14 atoms, 24 k-points) to 2.0 min (28 atoms, 12 k-points) on 16 vCPUs, summing to 17 min.", "UppASD, classical Heisenberg Monte Carlo temperature scan with the model's ground state (4 spins and 12 couplings per cell, supercells of some thousands of spins): 2.1 min on 16 vCPUs (AMD EPYC).", "Together these used 5.0 vCPU-hours."]}}